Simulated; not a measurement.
{"formula": "Cu2AgAu3", "space_group": "P4/mmm", "property": "Bader charges", "method": {"name": "r²SCAN, with Bader's analysis of the density", "program": "our DFT code", "known_error": "In our tests on over 100 crystals, our DFT code's and VASP's mean charges of an element differed by 0.01 e in the median, and by about 0.3 e at most, in perchlorates, where our DFT code's match a calculation with all the electrons."}, "notes": ["Sites are numbered by element in the order of the structure's list, and are given only where an element's atoms differ by 0.05 e or more.", "A Bader charge is not an oxidation state: in a salt it's usually smaller, and in an alloy it also counts how the atoms share the space.", "Our own script averages the atoms' charges, and gives any maximum of the density on a bond between two like atoms of a non-metal or metalloid to those atoms.", "Electrons between the atoms, as in an electride, count as an atom's unless the density has a maximum there.", "The values leave out spin–orbit coupling."], "values": {"mean_charges_e": {"Cu": 0.37, "Ag": 0.2, "Au": -0.31}, "charges_of_unlike_sites_e": {"Au1": -0.36, "Au2": -0.29}, "mean_basin_volumes_Å3": {"Cu": 10.9, "Ag": 15.8, "Au": 18.4}}, "structure": {"cell": {"a": 2.878, "c": 11.208}, "sites": [["Cu", "2g", 0, 0, 0.3432], ["Ag", "1a", 0, 0, 0], ["Au", "1d", 0.5, 0.5, 0.5], ["Au", "2h", 0.5, 0.5, 0.1876]], "relaxed_in": "r²SCAN", "starting_structure": "a calculated one from the Alexandria database"}, "ground_state": {"method": "r²SCAN", "program": "our DFT code", "energy_above_hull_meV_per_atom": 0, "magnetic_order": "none"}, "run_times": {"this_property": ["Our DFT code, r²SCAN single point with Bader charges (6 atoms, 864 k-points): 18 s on 4 vCPUs (AMD EPYC)."]}}